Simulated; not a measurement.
{"formula": "Hf2IrCu", "space_group": "P4/mmm", "property": "plasma frequency and Fermi velocity", "method": {"name": "r²SCAN", "program": "The DFT code and BoltzTraP2 26.3.1", "known_error": "In our tests on 28 metals, its plasma frequencies missed the measured ones by 13% in the median and were mostly too high, most of all in the magnets Fe and FeSn, at 1.7 and 2.6 times the measured."}, "notes": ["BoltzTraP2 interpolated the bands from 4845 irreducible k-points. The sums over the Fermi surface are at 300 K, without spin–orbit coupling. The plasma frequency is Drude's, unscreened. All electrons are taken to have one mean free path λ, which isn't calculated. Correlations that make electrons heavier are left out."], "structure": {"cell": {"a": 4.687, "c": 3.11}, "sites": [["Hf", "2e", 0, 0.5, 0.5], ["Ir", "1a", 0, 0, 0], ["Cu", "1c", 0.5, 0.5, 0]], "relaxed_in": "r²SCAN", "starting_structure": "a calculated one from the Alexandria database"}, "values": {"plasma_frequency_eV": 4.24, "rms_fermi_velocity_1e5_m_per_s": 4.05, "resistivity_times_mean_free_path_1e-16_ohm_m2": 12.6, "lowest_plasma_frequency_eV": 4.0, "highest_plasma_frequency_eV": 4.68, "resistivity_times_mean_free_path_along_best_axis_1e-16_ohm_m2": 11.1, "resistivity_times_mean_free_path_along_worst_axis_1e-16_ohm_m2": 13.6}, "ground_state": {"method": "r²SCAN", "program": "dft", "energy_above_hull_meV_per_atom": 62, "magnetic_order": "none"}, "notes_on_the_results": {"notes": ["The plasma frequency is 4.00 eV in the ab plane and 4.68 along c, with a root mean square of 4.24. On their own k-mesh, these sums have 0.72 states per eV and atom at the Fermi level.", "The resistivity times λ is 13.6 × 10⁻¹⁶ Ω m² in the ab plane and 11.1 along c, with a harmonic mean of 12.6.", "The remaining notes are on the crystal's structure and ground state.", "The crystal lies 62 meV per atom above another structure of this formula, one built by analogy with a form of Hf₂IrGa, in space group P2_1/m."]}, "run_times": {"this_property": ["r²SCAN single point with band energies, 7 runs (4 atoms, 648 k-points): from 10 s (bands at 110 k-points) to 26 s (bands at 320 k-points) on 4 vCPUs (Intel Xeon), summing to 2.1 min.", "r²SCAN single point with band energies, 4 runs (4 atoms, 648 k-points): from 9 s (bands at 1,615 k-points) to 15 s (bands at 1,800 k-points) on 16 vCPUs (Intel Xeon), summing to 48 s.", "BoltzTraP2, band interpolation and Boltzmann transport, 4 runs (4 atoms): from 4 s (5 bands, 110 irreducible k-points) to 27 s (6 bands, 1,800 irreducible k-points) on 4 vCPUs (AMD EPYC), summing to 43 s.", "BoltzTraP2, band interpolation and Boltzmann transport (4 atoms, 6 bands, 4,845 irreducible k-points): 1.9 min on 32 vCPUs (AMD EPYC).", "Together these used 87 vCPU-minutes."]}}